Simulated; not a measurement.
{"formula": "MgP2", "space_group": "P4_32_12", "property": "point defect", "of": {"defect": "O on P's site", "site": ["P", "8b", 0.196, 0.7199, 0.436]}, "method": {"name": "HSE06 supercell at one k-point, with the atoms held where r²SCAN left them after a search in PBEsol, and corrected for its size", "program": "VASP 6.6.1, with our DFT code for the band gap and the permittivities, and pydefect 0.10.1 for the correction"}, "notes": ["Only the nearest neighbours are listed, so longer bonds may be left out.", "The remaining notes are on the crystal's structure and ground state.", "The gap in r²SCAN is typically 20 to 30% too narrow, by our tests."], "caution": "Some of these results are doubtful; see the notes after them.", "structure": {"cell": {"a": 5.31, "c": 19.639}, "sites": [["Mg", "8b", 0.1256, 0.3535, 0.1991], ["P", "8b", 0.0191, 0.0225, 0.6272], ["P", "8b", 0.196, 0.7199, 0.436]], "relaxed_in": "r²SCAN", "starting_structure": "a guess, made by putting other elements into another crystal's structure, and relaxing or resizing it with learned potentials"}, "values": {"host_band_gap_eV": 2.15, "stable_charges": [1, 0, -1], "transition_levels": [{"charges": "+1/0", "above_valence_band_eV": 1.15, "below_conduction_band_eV": 1.0}, {"charges": "0/-1", "above_valence_band_eV": 1.32, "below_conduction_band_eV": 0.83}]}, "ground_state": {"method": "r²SCAN", "program": "our DFT code", "energy_above_hull_meV_per_atom": 60, "magnetic_order": "none"}, "notes_on_the_results": {"notes": ["Charges from +1 to −1 were calculated, in a supercell of 96 atoms whose images lie 10.6 Å apart. There, at one mean-value k-point, away from Γ, VASP relaxed 13 defect structures with PBEsol, and then, with r²SCAN, the best at each charge that the defect held. A relaxation stops, often at its first step in the second functional, once it is predicted to gain under 4 meV more in the first or 8 meV in the second, and that gain is counted. One that runs out of steps may have up to 50 meV left. The size correction (after Kumagai and Oba) uses a static permittivity of 8.1 to 8.8 by axis. Of two sites it is on the one that is lowest at a charge of +1, by 0.08 eV in PBEsol. Its other charges were started only there, and on another site its levels may differ.", "VASP then ran HSE06 on three of the defect's structures and on the perfect cell, with the atoms held. Those are the states that were stable in r²SCAN or might become so, and the hybrid hasn't tested any other charge. The valence-band top is the perfect cell's highest level, moved by r²SCAN's step from its k-point to the true top, and the gap of 2.2 eV is HSE06's by our DFT code.", "As the Fermi level rises through the gap, the defect's charge goes from +1 to 0, then −1. (+1/0) lies 1.15 eV above the valence-band top and 1.00 eV below the conduction-band bottom. (0/−1) lies 1.32 eV above the valence-band top and 0.83 eV below the conduction-band bottom.", "Counting from the valence-band top, the study from r²SCAN's energies, in the same gap, has (+1/0) at 1.05 eV; (0/−1) at 1.35 eV.", "At a charge of +1, it has 1 P at 1.64 Å and 2 Mg at 2.06 Å, where P had 2 P at 2.17 to 2.22 Å and 2 Mg at 2.55 to 2.60 Å (of which 1 P is now 3.04 Å away), and lies 0.9 Å off the site, and one P atom has moved 1.2 Å towards the defect's site. At a charge of 0, with one unpaired electron and 60% of the atoms' spin on one P, it has 1 P at 1.67 Å and 2 Mg at 2.03 Å, where P had 2 P at 2.17 to 2.22 Å and 2 Mg at 2.55 to 2.60 Å (of which 1 P is now 3.28 Å away), and lies 0.8 Å off the site. At a charge of −1, it has 1 P at 1.67 Å and 2 Mg at 2.00 to 2.04 Å, where P had 2 P at 2.17 to 2.22 Å and 2 Mg at 2.55 to 2.60 Å (of which 1 P is now 3.03 Å away), and lies 1.1 Å off the site.", "The charge 0 is stable by only 0.09 eV, which is within this method's error, so it may not be stable at all."], "on_the_method": {"known_error": "Twenty donors' levels were 0.13 eV from measured ones on average, but the eight deeper than 0.1 eV were 0.3 off and the worst 1.2."}}, "run_times": {"this_property": ["Our DFT code, r²SCAN single point (24 atoms, 18 k-points): 14 s on 4 vCPUs (AMD EPYC).", "Our DFT code, HSE06 single point with band energies (24 atoms, 18 k-points, bands at 3 k-points): 2.5 min on 16 vCPUs (Intel Xeon).", "Our DFT code, r²SCAN single point with band energies (24 atoms, 36 k-points, bands at 4 k-points): 16 s on 4 vCPUs (AMD EPYC).", "Our DFT code, r²SCAN DFPT Γ-point phonons, permittivity and Born charges with their ground state (24 atoms, 32 k-points, further k-points of its own for the field's response): 2.0 min on 16 vCPUs (AMD EPYC).", "pydefect, finite-size charge corrections, 14 runs: 2 to 3 s each on 4 vCPUs (AMD EPYC), summing to 40 s.", "Its runs, timed or not, include those on the perfect crystal, and the semilocal search for the defect's structures."]}}